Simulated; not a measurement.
{"formula": "Ca2Zn15Ga2", "space_group": "R-3m", "property": "dilute substitutional solute", "of": {"solute": "Cu"}, "method": {"name": "r²SCAN supercell, relaxed in a fixed cell and corrected for its strain", "program": "dft", "known_error": "In pure non-magnetic metals, plain r²SCAN missed 22 measured heats of solution by 0.13 eV on average and up to 0.5, 32 changes of volume by 0.6 Å³ and up to 3.8, with transition metals' the worst, and 18 bindings with a vacancy by 0.07 eV and up to 0.2, and all three heats at saturation were 0.3 to 0.7 eV too high; no compound was checked."}, "notes": ["One atom of Cu took the place of one of Zn or Ga or Ca in a supercell of 76 atoms that repeats every 11.3 Å, and the atoms were relaxed in the fixed cell. Each of five unlike sites was calculated.", "An element's sites are numbered in the order in which the structure lists them."], "structure": {"cell": {"a": 9.006, "c": 12.978}, "sites": [["Ca", "6c", 0, 0, 0.3365], ["Zn", "9d", 0.5, 0, 0.5], ["Zn", "18f", 0.3039, 0, 0], ["Zn", "18h", 0.1626, 0.8374, 0.4902], ["Ga", "6c", 0, 0, 0.0983]], "relaxed_in": "r²SCAN", "starting_structure": "a calculated one from the Alexandria database"}, "values": {"replaces": "Zn", "site": ["Zn", "9d", 0.5, 0, 0.5], "heat_of_solution_from_its_element_eV": -0.3, "chemical_potential_of_the_replaced_atom_for_that_heat_from_its_element_eV": -0.11, "heat_of_solution_at_saturation_eV": -0.14, "change_of_volume_Å3_per_solute_atom": -3.7}, "ground_state": {"method": "r²SCAN", "program": "dft", "energy_above_hull_meV_per_atom": 38, "magnetic_order": "none"}, "notes_on_the_results": {"notes": ["Its heat of solution on Zn1 is −0.30 eV, counted from fcc Cu (space group Fm-3m), so dissolving it gives off heat. By these energies the host lies above a mixture of other phases, and so can't grow in equilibrium. The conditions that those would set stand in for its growth, with a chemical potential, counted from the element at 0 K, of −0.11 eV for Zn. The heat would be −0.15 eV on Zn3, −0.08 eV on Ga, −0.07 eV on Zn2 and 1.52 eV on Ca. At saturation the heat on Zn1 is −0.14 eV, with chemical potentials, counted from the elements at 0 K, of −0.16 eV for Cu and −0.11 eV for Zn, in equilibrium with solid Ca₄Zn₅₁ from the Materials Project, solid CaZnGa₃ from Alexandria, solid CaZn₂Ga₂ from Alexandria and solid Cu₅Zn₈ from the Materials Project. That heat depends on how stable solid CaZnGa₃ and solid CaZn₂Ga₂ really are, for which only a predicted structure was used. With little or no cost even then, it may dissolve far beyond the dilute limit, or form a compound that isn't listed. The host lies 38 meV per atom above its competing phases of other formulas, and is taken as level with them for the chemical potentials, which is a convention: setting them by the host and some of those phases could move a heat by many times that much.", "With the Cu on Zn1, relaxing moves the nearest atoms: 8 Zn by 0.04 Å inwards; 2 Ga by 0.07 Å inwards. The Cu stays on the site, and as nearest neighbours has 8 Zn at 2.54 to 2.59 Å and 2 Ga at 2.67 Å. By the cell's stress and the host's bulk modulus, each atom of Cu would shrink the crystal by 3.7 Å³, or 23% of a mean atom's volume. The Cu has next to no moment.", "On Zn3 the Cu would change the volume by −3.1 Å³, and has 8 Zn at 2.52 to 2.65 Å and 1 Ga at 2.74 Å. On Ga it would change the volume by −4.4 Å³, and has 1 Ga at 2.51 Å and 12 Zn at 2.69 to 2.91 Å. On Zn2 it would change the volume by −2.9 Å³, and has 8 Zn at 2.52 to 2.71 Å and 2 Ga at 2.87 Å. On Ca it would change the volume by −4.7 Å³, ends 1.42 Å off the site, and has 6 Zn at 2.61 to 2.67 Å and 1 Ca at 2.92 Å.", "No site between the atoms was calculated. Each cell was relaxed again after the Cu had been pushed 0.3 Å off its place, so that no symmetry could hold it. That gained no more than 0.02 eV. A lower form may still have been missed. Zero-point motion and the entropy of vibrations are left out."]}, "run_times": {"this_property": ["Choice of a supercell: 2 s on 16 vCPUs (Intel Xeon).", "r²SCAN single point, 13 runs: from 16 s (19 atoms, 500 k-points) to 8.6 min (76 atoms, 5×5×5 k-mesh) on 16 vCPUs, summing to 35 min.", "r²SCAN relaxation in a fixed cell, 15 runs (76 atoms, 3×3×3 k-mesh): from 59 s (4 steps) to 5.5 min (5 steps) on 16 vCPUs, summing to 36 min.", "Together these used 19 vCPU-hours.", "Its runs, timed or not, include those on the perfect crystal, but not any shared ones behind its elements' energies and its competing phases."]}}